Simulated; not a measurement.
{"formula": "NiSbS", "space_group": "P2_13", "property": "pair of antisites", "of": {"defect": "Ni and Sb on each other's sites", "charge": 0}, "method": {"name": "r²SCAN supercell, relaxed in a fixed cell", "program": "dft", "known_error": "It wasn't checked against measurement; in our tests larger cells changed it by up to 0.52 eV, and may change it by more where the two atoms aren't neighbours or leave their sites."}, "notes": ["Two nearby atoms of unlike elements, from among Ni and Sb, were exchanged in a supercell of 48 atoms that repeats every 10.3 Å, and all atoms were relaxed in the fixed cell.", "The values leave out spin–orbit coupling."], "caution": "Some of these results are doubtful; see the notes after them.", "structure": {"cell": {"a": 5.933}, "sites": [["Ni", "4a", 0.2669, 0.2669, 0.2669], ["Sb", "4a", 0.6227, 0.6227, 0.6227], ["S", "4a", 0.869, 0.869, 0.869]], "relaxed_in": "r²SCAN", "starting_structure": "a measured one from the Crystallography Open Database"}, "values": {"energy_to_exchange_two_nearby_atoms_eV": 3.66}, "ground_state": {"method": "r²SCAN", "program": "dft", "energy_above_hull_meV_per_atom": 0, "magnetic_order": "none"}, "notes_on_the_results": {"notes": ["Those differ slightly, which adds to the error of any difference between the runs, and can by itself fail a check.", "The cheapest pair that stays exchanged is Ni–Sb (3.78 Å), whose exchange takes 3.66 eV.", "The mean distance to the atoms that were nearest to each site goes from 2.47 to 2.78 Å with Sb on Ni's site (3 Sb and 3 S, which end at 2.68 to 2.89 Å) and from 2.55 to 2.64 Å with Ni on Sb's site (3 Ni and 1 S, which end at 2.20 to 3.40 Å). Those atoms are each site's nearest before the swap, and needn't be so afterwards. The distances that shorten by 0.4 Å or more, to under 3.6 Å, are 1 Ni–S from 3.28 to 2.19 Å, 1 Ni–S from 3.37 to 2.69 Å, 2 Ni–Sb from 3.63 to 3.15 Å, 1 Ni–Ni from 3.78 to 3.33 Å, 1 Ni–S from 3.91 to 3.40 Å, 1 Ni–S from 3.91 to 3.50 Å and 1 more, which may include new bonds. In all, 1 Ni and 1 S move by 0.7 to 0.8 Å.", "A learned potential (PET-OMat) gave DFT its first guesses, and found no other low minimum by pushing the atoms around this pair, leaving aside any in which it goes back. Also relaxed: Ni–Sb (3.66 Å), 0.42 eV higher. That comparison is only on the relaxation's coarser k-points. Ni–Sb (2.55 Å) doesn't count, since on relaxing one of the two atoms goes back to its own site. But the exchange of Ni–Sb (2.55 Å) then leaves another defect, with an atom of Ni 2.4 Å from the nearest Ni site. That takes only about 2.1 eV, on the relaxation's k-points and with no further check, so the crystal may disorder more easily than its swap suggests."]}, "run_times": {"this_property": ["The learned potential PET-OMat, relaxations of a supercell with an antisite pair, 2 runs (48 atoms): 20 s (1 defect position) and 21 s (2 defect positions) on 16 vCPUs (Intel Xeon).", "r²SCAN relaxation in a fixed cell, 4 runs (48 atoms, 3×3×3 k-mesh): from 45 s (6 steps) to 3.0 min (10 steps) on 16 vCPUs (AMD EPYC), summing to 7.5 min.", "r²SCAN single point, 4 runs (48 atoms): from 2.5 min (3×3×3 k-mesh, spin-polarised) to 3.6 min (6×6×6 k-mesh) on 16 vCPUs (AMD EPYC), summing to 12 min.", "r²SCAN single point, 2 runs (12 atoms): 10 s (108 k-points) and 24 s (864 k-points) on 4 vCPUs (AMD EPYC).", "r²SCAN single point (48 atoms, 3×3×3 k-mesh, spin-polarised): 5.4 min on 16 vCPUs (Intel Xeon).", "r²SCAN relaxation in a fixed cell (48 atoms, 3×3×3 k-mesh, spin-polarised, 4 steps): 8.6 min on 16 vCPUs (AMD EPYC).", "Together these used 9.1 vCPU-hours.", "Its runs, timed or not, include those on the perfect crystal."]}}